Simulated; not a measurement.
{"formula": "RaPb2P2", "space_group": "R-3m", "property": "one free layer's structure and bands, and the energy to peel it off the crystal", "method": {"name": "r²SCAN+rVV10, with HSE06 for the gap that is marked so", "program": "dft", "known_error": "In our tests its exfoliation energies lay within the wide scatter of measurements for three crystals and 35% under the one measurement for a fourth, the gaps of 11 monolayers were on average a fifth narrower than tunnelling spectra give on a substrate (which itself narrows them), and the ionisation energies of three dichalcogenides were within 0.15 eV of the usual values on a substrate, so that with the narrow gaps their affinities came out 0.4 to 0.6 eV too large, while wide-gap BN's ionisation energy was 1.5 eV too small. Those tests were all without HSE06."}, "notes": ["Energies are for each Å² that the layer has in the crystal.", "The layer's other figures leave out spin–orbit coupling.", "The layer was relaxed with about 14 Å of vacuum between its images, keeping its symmetry, and wasn't tested for distortions or unstable vibrations. Its cell is converged to about 0.3% by its stress, with any steps made between relaxations in fixed cells.", "The space group and the ground state are the bulk crystal's, as are the sizes of the errors in the later notes, though their warnings about the method hold for the layer too.", "The remaining notes are on the crystal's structure and ground state.", "Nearly all the compounds of Ra from which the hull is built are copies of like elements' compounds, so a missing competing phase is likelier than usual.", "The ground state's two gaps alone don't show whether spin–orbit coupling has inverted the bands.", "Without spin–orbit coupling, the gap in r²SCAN+rVV10 of a compound of Pb, Bi or Po can be far wider than the real one, as it is in PbTe and Bi₂Te₃.", "With spin–orbit coupling a gap in r²SCAN+rVV10 is usually too narrow, unless the bands are inverted, so it needn't be nearer the real one than the gap without."], "caution": "Some of these results are doubtful; see the notes after them.", "values": {"exfoliation_energy_meV_per_Å2": 28.4, "exfoliation_energy_meV_per_atom": 90, "layer_band_gap_eV": 1.13, "layer_gap_is_direct": true, "layer_valence_top_at": "Γ", "layer_conduction_bottom_at": "Γ", "layer_band_gap_hse06_eV": 1.36, "layer_band_gap_with_spin_orbit_eV": 0.94, "layer_ionisation_energy_eV": 4.13, "layer_electron_affinity_eV": 3.0, "layer_magnetic_order": "none", "layer_thickness_between_outermost_nuclei_Å": 7.12, "layer_strain_when_freed_percent": -1.5, "layer_spacing_in_the_crystal_Å": 9.7, "shortest_contact_between_layers_Å": 3.66}, "structure": {"free_layer": {"layer_group_in_its_standard_setting": "p-3m1", "cell": {"a": 4.223, "b": 4.223, "gamma": 120.0}, "columns": ["element", "x", "y", "height_Å"], "atoms": [["Ra", 0.0, 0.0, 0.0], ["Pb", 0.3333, 0.6667, -3.559], ["Pb", 0.6667, 0.3333, 3.559], ["P", 0.6667, 0.3333, -2.177], ["P", 0.3333, 0.6667, 2.177]], "relaxed_in": "r²SCAN+rVV10"}, "bulk_crystal": {"cell": {"a": 4.289, "c": 29.086}, "sites": [["Ra", "3a", 0, 0, 0], ["Pb", "6c", 0, 0, 0.2131], ["P", "6c", 0, 0, 0.4075]], "relaxed_in": "r²SCAN+rVV10", "starting_structure": "a guess, made by putting other elements into another crystal's structure, with its cell estimated from like compounds, by learned potentials and a fit to DFT's volumes"}}, "ground_state": {"method": "r²SCAN+rVV10", "program": "dft", "energy_above_hull_meV_per_atom": 0, "magnetic_order": "none"}, "notes_on_the_results": {"notes": ["Where the edges lie is less sure than the gap, since other valleys may come close.", "In HSE06, by the DFT code, at the same positions and without spin–orbit coupling, the layer's gap is 1.36 eV, direct or nearly so. The crystal's gap in HSE06 is 0.41 eV.", "In the DFT code's r²SCAN+rVV10, the layer's gap is 0.94 eV with spin–orbit coupling and 1.13 eV without.", "The shortest contact between the crystal's layers is Pb–Pb, which may be partly a chemical bond, unlike those in the van der Waals crystals of our tests."]}, "run_times": {"this_property": ["r²SCAN+rVV10 single point, 9 runs (5 atoms): from 14 s to 32 s (both of those: 196 k-points) on 4 vCPUs (Intel Xeon), summing to 3.2 min.", "r²SCAN+rVV10 relaxation in a fixed cell, 3 runs (5 atoms, 49 k-points, cell with vacuum): from 46 s (3 steps) to 73 s (4 steps) on 4 vCPUs (Intel Xeon), summing to 3.0 min.", "r²SCAN+rVV10 single point with band energies, 4 runs (5 atoms, 36 k-points, cell with vacuum): from 18 s (bands at 5 k-points) to 25 s (bands at 32 k-points) on 4 vCPUs (Intel Xeon), summing to 83 s.", "HSE06 single point with band energies, 3 runs (5 atoms): from 9 s (100 k-points, bands at 1 k-point) to 19 s (98 k-points, bands at 1 k-point, cell with vacuum) on 16 vCPUs (Intel Xeon), summing to 45 s.", "r²SCAN+rVV10+SOC single point with band energies (5 atoms, 25 k-points, bands at 8 k-points, cell with vacuum): 73 s on 4 vCPUs (Intel Xeon).", "r²SCAN+rVV10+SOC single point with band energies (5 atoms, 25 k-points, with a search for the band edges over many further k-points, cell with vacuum): 48 s on 16 vCPUs (AMD EPYC).", "Together these used 60 vCPU-minutes."]}}